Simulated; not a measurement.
{"formula": "Rb8I3BrCl4", "space_group": "R-3m", "property": "band gap", "method": {"name": "HSE06, without phonons or spin–orbit coupling, but for the values that name the coupling", "program": "dft"}, "notes": ["Whether the gap is direct is left open, since the calculated cell is nearly 4 copies of a smaller one, whose bands it folds together.", "The change that spin–orbit coupling makes to the gap is from HSE06 made self-consistent with it."], "values": {"band_gap_eV": 4.98, "gap_type": null, "least_direct_gap_eV": null, "band_gap_with_spin_orbit_eV": 4.68}, "structure": {"cell": {"a": 9.696, "c": 23.849}, "sites": [["Rb", "6c", 0, 0, 0.2603], ["Rb", "18h", 0.1628, 0.8372, 0.5913], ["I", "9d", 0.5, 0, 0.5], ["Br", "3b", 0, 0, 0.5], ["Cl", "3a", 0, 0, 0], ["Cl", "9e", 0.5, 0, 0]], "relaxed_in": "r²SCAN+rVV10", "starting_structure": "a calculated one from the Alexandria database"}, "ground_state": {"method": "r²SCAN+rVV10", "program": "dft", "energy_above_hull_meV_per_atom": 18, "band_gap_eV": 4.4, "band_gap_with_spin_orbit_eV": 4.12, "magnetic_order": "none"}, "notes_on_the_results": {"on_the_method": {"known_error": "In our tests on ten ionic halides to which it gave 4 to 6 eV, HSE06 was 1.1 to 2.6 eV narrower than the measured band gap."}}, "run_times": {"this_property": ["HSE06 single point, 2 runs (16 atoms): 6 s (2×2×2 k-mesh) and 6 s (9 k-points) on 16 vCPUs (AMD EPYC).", "HSE06+SOC single point (16 atoms, 9 k-points): 1.8 min on 16 vCPUs (Intel Xeon).", "Together these used 32 vCPU-minutes."]}}